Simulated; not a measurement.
{"formula": "C15H12Cl2O2", "space_group": "P-1", "property": "band gap", "method": {"name": "HSE06, without phonons or spin–orbit coupling, but for the values that name the coupling", "program": "dft", "known_error": "In our tests on crystals of molecules or rare-gas atoms, HSE06's gap was 2 to 4.6 eV narrower than our G₀W₀'s and 3.8 narrower than one measured band gap, though 0.3 above one edge of absorption."}, "notes": ["HSE06's band edges were sought on its k-mesh, at points where the ground state's bands lie at or near their edges, and where its own levels pointed to a narrower gap. So a place that symmetry doesn't fix is usually taken from those bands, and is only rough.", "Coordinates of k are in the reciprocal axes of the conventional cell."], "values": {"band_gap_eV": 4.69, "gap_type": "indirect", "valence_top_at": "Γ", "conduction_bottom_at": "near k = (−0.39, 0.31, 0.33)", "least_direct_gap_eV": 4.73, "least_direct_gap_at": "near k = (−0.24, 0.05, 0.21)", "band_gap_with_spin_orbit_eV": 4.69}, "structure": {"cell": {"a": 5.912, "b": 8.713, "c": 13.185, "alpha": 91.31, "beta": 94.14, "gamma": 110.33}, "sites": [["C", "2i", 0.0219, 0.3876, 0.3003], ["C", "2i", 0.0654, 0.679, 0.6095], ["C", "2i", 0.0739, 0.5049, 0.7468], ["C", "2i", 0.0951, 0.1014, 0.6324], ["C", "2i", 0.1666, 0.1606, 0.7425], ["C", "2i", 0.1706, 0.9669, 0.882], ["C", "2i", 0.2496, 0.6404, 0.5682], ["C", "2i", 0.254, 0.4591, 0.7057], ["C", "2i", 0.2632, 0.8594, 0.9311], ["C", "2i", 0.267, 0.0416, 0.7948], ["C", "2i", 0.3406, 0.5311, 0.6159], ["C", "2i", 0.351, 0.337, 0.753], ["C", "2i", 0.4496, 0.1026, 0.196], ["C", "2i", 0.4526, 0.8255, 0.8912], ["C", "2i", 0.4582, 1.0062, 0.7567], ["H", "2i", -0.0126, 0.7601, 0.5716], ["H", "2i", 0.0023, 0.156, 0.7771], ["H", "2i", 0.0215, 0.9931, 0.9123], ["H", "2i", 0.1616, 0.356, 0.2656], ["H", "2i", 0.1719, 0.0374, 0.4586], ["H", "2i", 0.1891, 0.8027, 0.9994], ["H", "2i", 0.3207, 0.6938, 0.4985], ["H", "2i", 0.3054, 0.1326, 0.2275], ["H", "2i", 0.4026, 0.3677, 0.8341], ["H", "2i", 0.4827, 0.4986, 0.5838], ["H", "2i", 0.4662, 0.9392, 0.3117], ["H", "2i", 0.5132, 0.3399, 0.7173], ["O", "2i", 0.1352, 0.9877, 0.3864], ["O", "2i", 0.2412, 0.1295, 0.5672], ["Cl", "2i", 0.0332, 0.5694, 0.1376], ["Cl", "2i", 0.4289, 0.3097, 0.0498]], "relaxed_in": "r²SCAN+rVV10", "starting_structure": "a measured one from the Crystallography Open Database"}, "ground_state": {"method": "r²SCAN+rVV10", "program": "dft", "energy_above_hull_meV_per_atom": 187, "band_gap_eV": 3.88, "magnetic_order": "none"}, "notes_on_the_results": {"notes": ["Spin–orbit coupling doesn't change the gap in r²SCAN on this structure, and so is taken not to change HSE06's.", "The remaining notes are on the crystal's structure and ground state.", "Its volume ends 7% smaller than in the measured structure from which it began. The calculation leaves out thermal and zero-point expansion."]}, "run_times": {"this_property": ["HSE06 single point with band energies (62 atoms, 12 k-points, bands at 8 k-points): 43 s on 32 vCPUs (Intel Xeon).", "r²SCAN single point, 2 runs (62 atoms): 17 s (24 k-points) and 19 s (72 k-points) on 16 vCPUs (Intel Xeon).", "r²SCAN single point with band energies, 2 runs (62 atoms, 24 k-points): 23 s (bands at 46 k-points) and 67 s (bands at 53 k-points) on 16 vCPUs (Intel Xeon).", "r²SCAN+SOC single point with band energies (62 atoms, 24 k-points, with a search for the band edges over many further k-points): 44 s on 16 vCPUs (Intel Xeon).", "Together these used 68 vCPU-minutes.", "Of these, the runs added for a study of the band edges with spin–orbit coupling (methods run: r²SCAN, r²SCAN+SOC) used 45 vCPU-minutes.", "A calculation may also rest on runs that weren't added for it."]}}